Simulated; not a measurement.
{"formula": "RbInGa2Cl8", "space_group": "P-3", "property": "band gap", "method": {"name": "HSE06, without phonons or spin–orbit coupling, but for the values that name the coupling", "program": "dft"}, "values": {"band_gap_eV": 4.51, "gap_type": "direct", "valence_top_at": "A", "conduction_bottom_at": "A", "least_direct_gap_eV": 4.51, "band_gap_with_spin_orbit_eV": 4.5}, "structure": {"cell": {"a": 6.365, "c": 10.41}, "sites": [["Rb", "1a", 0, 0, 0], ["In", "1b", 0, 0, 0.5], ["Ga", "2d", "1/3", "2/3", 0.2147], ["Cl", "2d", "1/3", "2/3", 0.0054], ["Cl", "6g", 0.005, 0.3441, 0.2811]], "relaxed_in": "r²SCAN+rVV10", "starting_structure": "a calculated one from the Alexandria database"}, "ground_state": {"method": "r²SCAN+rVV10", "program": "dft", "energy_above_hull_meV_per_atom": 26, "band_gap_eV": 3.88, "magnetic_order": "none"}, "notes_on_the_results": {"notes": ["The gap with spin–orbit coupling is HSE06's, less the 0.01 eV that the coupling takes from the gap in r²SCAN on this structure."], "on_the_method": {"known_error": "In our tests on ten ionic halides to which it gave 4 to 6 eV, HSE06 was 1.1 to 2.6 eV narrower than the measured band gap."}}, "run_times": {"this_property": ["HSE06 single point with band energies (12 atoms, 18 k-points, bands at 5 k-points): 20 s on 16 vCPUs (Intel Xeon).", "r²SCAN single point, 2 runs (12 atoms): 5 s (24 k-points) and 18 s (150 k-points) on 4 vCPUs (Intel Xeon).", "r²SCAN single point with band energies (12 atoms, 24 k-points, bands at 50 k-points): 7 s on 16 vCPUs (Intel Xeon).", "r²SCAN single point with band energies (12 atoms, 24 k-points, bands at 26 k-points): 16 s on 4 vCPUs (Intel Xeon).", "r²SCAN+SOC single point with band energies (12 atoms, 24 k-points, with a search for the band edges over many further k-points): 15 s on 16 vCPUs (Intel Xeon).", "Together these used 14 vCPU-minutes.", "Of these, the runs added for a study of the band edges with spin–orbit coupling (methods run: r²SCAN, r²SCAN+SOC) used 8.5 vCPU-minutes.", "A calculation may also rest on runs that weren't added for it."]}}